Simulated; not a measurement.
{"material": "amorphous SiO₂/largely crystalline HfO₂ with an oxide layer of Dy, at 10.9×10¹⁴ cations/cm²", "family": "thinner and thicker dipole layers between amorphous silica and largely crystalline hafnia", "design": {"dopant": "Dy", "codopant": null, "share": 50, "cations": 12}, "added_cations_1e14_per_cm2": {"Dy": 10.88}, "method": "Learned potentials made this structure. NEP89 quenched the two films, and PET-MAD relaxed them, and then, with every mass set to 25 u, melted the middle of the stack at 5000 K, held it at 3200 K for 4.5 ps, cooled it to 1400 K in 9 ps and then to 100 K, and relaxed it. r²SCAN in our DFT code at 500 eV (PAW, Γ point, dipole correction) then relaxed it for up to 12 steps, towards 0.12 eV/Å. Atoms tagged 0 stayed where the potentials put them, and those tagged 2 moved as one body. The undoped stacks' and crystalline oxides' values were calculated beforehand in our DFT code, with the same PAW files. A threshold shift is the vacuum step of a blank, which is the same stack with a layer of HfO₂, less this stack's. The learned potential is poor for open 4f shells, so it melted Y in place of Dy, and only the DFT relaxation tells the two apart. There Dy is trivalent, with its 4f electrons held in the core, so their levels are left out of the gap. The blank's layer has as many cations as this one. What HSE06 adds to the blank is taken from a blank with eight. No cell was tested for whether bonds still join the silica to the hafnia.", "check_against_measurements": "At this dose the method failed its check. With La, Al and Y, mean shifts from the blank were 0.37 V off, where predicting no shift gives 0.29, though the three came out in the measured order. From the stack with no layer, which wasn't the check's zero, they were 0.20 V off. The measured values were interpolated or scaled from other doses, and the other elements and quantities are unchecked at this one. Measured with Dy alone, in other stacks: about −0.25 V from a 1 nm cap, of which an unknown share reached the interface (Van Elshocht et al., Journal of Vacuum Science and Technology B 27, 209, 2009).", "limits": "There is no silicon channel, gate metal or fixed charge, and the layer was put at the interface by hand. The potentials have no explicit long-range electrostatics. PET-MAD's energies favour large dipoles more than r²SCAN's do, so it probably exaggerates differences between layers. The slab's free faces can set its gap. The melt's height is fixed by an assumed volume for each oxide, which the added thickness mostly repeats.", "note": "This is one small glass. Its step scatters from glass to glass by 0.6 to 1.2 V, depending on the layer, so only the mean of many is a prediction. A state's shares are as our DFT code divides it among the atoms, and another division would give other shares.", "caution": "Some of these results are doubtful; see the notes after them.", "zero_of_the_shifts": "The blank only adds HfO₂ to HfO₂, which should shift nothing, yet its vacuum step lies 0.41 ± 0.05 V from that of the stack with no layer, for an unknown cause. So the zero of these shifts is unsure by about that much, and those from the blank were mostly more negative than the measured ones.", "threshold_shift_of_all_cells_V": {"mean": -0.648, "standard_error": 0.07, "cells": 127, "mean_from_the_stack_with_no_layer": -0.243}, "r2SCAN": {"vacuum_step_hafnia_less_silica_eV": -2.151, "slab_gap_eV": 4.121, "highest_filled_state_shares": {"O": 0.95, "Si": 0.04, "Hf": 0.0, "Dy": 0.01}, "lowest_empty_state_shares": {"O": 0.41, "Si": 0.0, "Hf": 0.57, "Dy": 0.01}, "threshold_shift_V": -0.171, "largest_force_left_eV_per_angstrom": 0.224, "dopants": {"Dy": {"effective_coordination_number": 5.11, "oxygen_bond_angstrom": 2.251, "share_of_its_oxygens_on_Si": 0.52, "share_of_its_oxygens_on_Hf": 0.48}}, "Si_O_Si_bridges": 38, "oxygens_on_one_Si": 20, "O_O_bonds": 0}, "structure_from_the_learned_potentials": {"cell_angstrom": [10.5, 10.5, 30.0], "elements": "O O O O O Si Si O Si Si Si Si O O O O O O Si O O O Si O Si Si O Si Si O O O O O O Si O O O O Si O O O O Si Si Si O O O Si Si Si O O O O O O O Si O O O Si O O Si Si O O Hf Hf O Hf Hf O Hf O O O O O Hf O O O O Hf O O Hf Hf Hf Hf Hf O Hf O O Hf Hf O O O O O O O O Hf O O Hf O Hf O O O O O Hf O O Hf O O O O O Hf O O O O Hf O Hf O O O Hf O O Dy O Dy O Dy Dy O O Dy O Dy O O O O O Dy O Dy Dy O O Dy O O Dy O O Dy", "tags": "111000101010110100111100010011000101110011101011010100111101110001110000212121122211121111122121111122212111222222222221211111122122211121121222111111111111111111111111111111", "positions_angstrom": [[7.123, 0.507, 9.527], [1.089, 7.901, 9.377], [9.064, 10.317, 12.953], [3.056, 2.138, 5.13], [9.836, 2.84, 7.423], [6.588, 8.017, 8.38], [9.478, 9.232, 11.729], [6.633, 6.939, 7.176], [2.691, 8.22, 9.206], [5.746, 5.693, 6.688], [6.513, 5.489, 13.369], [9.728, 3.36, 5.869], [9.363, 9.855, 10.27], [5.718, 0.018, 12.365], [7.892, 8.933, 8.225], [1.905, 3.191, 10.878], [4.562, 0.267, 6.298], [6.863, 2.815, 7.363], [7.906, 6.895, 10.937], [2.681, 4.459, 12.919], [9.754, 1.906, 14.443], [6.743, 7.274, 9.849], [1.737, 2.535, 5.964], [1.404, 1.349, 7.04], [3.181, 6.99, 6.543], [0.423, 6.462, 9.747], [0.522, 5.616, 8.372], [4.098, 9.515, 7.164], [10.359, 0.716, 13.554], [3.657, 10.349, 14.022], [2.936, 9.624, 8.316], [5.341, 8.984, 8.054], [10.031, 4.957, 5.994], [0.818, 10.287, 14.442], [1.696, 6.51, 6.142], [1.477, 4.438, 11.818], [3.334, 8.44, 10.658], [10.404, 7.946, 16.453], [3.284, 7.019, 8.178], [5.412, 4.876, 8.049], [3.935, 3.675, 13.601], [0.581, 1.525, 9.53], [1.352, 5.769, 10.887], [1.871, 3.975, 6.733], [4.336, 2.195, 12.966], [6.883, 3.196, 5.768], [9.412, 6.858, 15.803], [5.047, 7.012, 15.332], [3.531, 8.483, 6.042], [5.46, 8.552, 15.726], [0.426, 2.668, 5.008], [4.929, 0.786, 13.556], [5.512, 3.273, 8.163], [0.095, 1.511, 7.996], [8.171, 8.212, 11.912], [0.406, 8.652, 12.075], [9.343, 6.558, 10.243], [5.923, 6.926, 13.913], [6.562, 4.777, 5.639], [3.65, 3.467, 15.163], [2.829, 0.683, 10.869], [8.417, 10.252, 8.992], [9.449, 0.382, 7.898], [4.343, 6.039, 5.963], [8.344, 2.953, 5.161], [1.528, 1.64, 10.826], [5.388, 2.753, 9.663], [5.241, 4.554, 13.171], [0.892, 5.282, 6.834], [4.426, 1.811, 5.921], [4.299, 2.592, 7.344], [5.72, 2.302, 5.073], [7.432, 2.042, 24.562], [0.384, 3.093, 20.926], [2.179, 0.898, 24.981], [0.482, 8.31, 20.752], [3.932, 2.048, 24.561], [5.743, 9.715, 21.24], [9.204, 0.505, 19.611], [2.176, 6.152, 24.989], [0.429, 3.302, 22.982], [9.179, 8.591, 24.93], [9.122, 1.94, 21.069], [5.751, 6.144, 16.548], [3.985, 3.011, 20.889], [5.684, 0.898, 24.984], [3.921, 6.864, 19.273], [0.666, 6.894, 19.093], [5.782, 0.024, 17.572], [7.44, 3.112, 20.771], [2.117, 1.377, 17.29], [0.427, 5.827, 23.174], [3.927, 7.302, 24.559], [2.238, 0.513, 19.59], [9.18, 9.959, 23.452], [5.608, 5.79, 19.775], [7.444, 8.334, 20.884], [5.751, 4.47, 21.323], [2.205, 5.636, 19.568], [2.178, 7.169, 21.085], [9.177, 6.15, 24.992], [0.429, 2.045, 24.562], [5.681, 9.963, 23.456], [5.725, 1.951, 21.061], [5.679, 6.154, 24.988], [3.894, 9.71, 19.377], [10.478, 5.668, 15.404], [2.154, 4.437, 21.249], [7.432, 0.576, 23.164], [5.679, 3.34, 24.936], [9.18, 3.336, 24.944], [2.178, 9.965, 23.452], [2.176, 8.593, 24.925], [0.428, 8.553, 22.972], [7.43, 7.299, 24.561], [0.428, 0.58, 23.166], [9.179, 4.709, 23.469], [7.439, 3.299, 22.983], [5.676, 8.594, 24.931], [8.045, 9.772, 15.991], [3.93, 8.554, 22.973], [9.204, 7.267, 20.908], [7.16, 4.607, 16.774], [2.147, 9.718, 21.266], [4.076, 4.338, 19.345], [5.682, 0.459, 19.578], [2.225, 4.893, 17.562], [7.434, 8.548, 22.974], [3.928, 5.826, 23.176], [9.508, 0.958, 17.54], [3.933, 0.58, 23.168], [5.679, 4.714, 23.466], [2.181, 3.339, 24.936], [2.387, 8.917, 16.79], [9.107, 4.441, 21.248], [2.26, 1.911, 21.072], [0.428, 7.301, 24.558], [0.334, 4.246, 19.247], [3.875, 8.305, 20.855], [9.178, 0.893, 24.982], [0.469, 1.712, 19.424], [7.431, 5.826, 23.175], [2.176, 4.712, 23.465], [3.931, 3.302, 22.979], [0.481, 9.714, 19.211], [3.749, 3.244, 17.284], [8.805, 3.469, 16.563], [7.032, 8.441, 17.36], [7.217, 4.492, 19.031], [9.179, 5.81, 19.342], [3.969, 10.184, 16.247], [0.063, 4.211, 12.519], [8.496, 6.326, 17.093], [1.839, 6.784, 16.443], [7.432, 1.671, 19.179], [9.487, 4.042, 14.264], [3.51, 6.763, 15.118], [5.628, 7.186, 21.222], [9.21, 9.734, 21.283], [8.445, 7.432, 14.686], [7.116, 7.087, 19.217], [7.246, 9.164, 14.036], [5.949, 3.093, 16.906], [7.422, 1.308, 16.624], [2.35, 9.514, 12.298], [7.578, 9.617, 19.264], [4.003, 1.722, 19.184], [5.187, 0.785, 10.326], [5.931, 0.81, 14.844], [7.406, 4.767, 14.556], [0.462, 9.985, 16.589], [7.369, 5.761, 12.002], [0.722, 1.101, 12.191], [0.275, 2.803, 17.516]]}, "structure_after_r2SCAN": {"cell_angstrom": [10.5, 10.5, 30.0], "elements": "O O O O O Si Si O Si Si Si Si O O O O O O Si O O O Si O Si Si O Si Si O O O O O O Si O O O O Si O O O O Si Si Si O O O Si Si Si O O O O O O O Si O O O Si O O Si Si O O Hf Hf O Hf Hf O Hf O O O O O Hf O O O O Hf O O Hf Hf Hf Hf Hf O Hf O O Hf Hf O O O O O O O O Hf O O Hf O Hf O O O O O Hf O O Hf O O O O O Hf O O O O Hf O Hf O O O Hf O O Dy O Dy O Dy Dy O O Dy O Dy O O O O O Dy O Dy Dy O O Dy O O Dy O O Dy", "tags": "111000101010110100111100010011000101110011101011010100111101110001110000212121122211121111122121111122212111222222222221211111122122211121121222111111111111111111111111111111", "positions_angstrom": [[7.14, 0.44, 9.596], [1.079, 8.002, 9.285], [9.042, 10.546, 12.795], [3.056, 2.138, 5.13], [9.836, 2.84, 7.423], [6.588, 8.017, 8.38], [9.602, 9.407, 11.699], [6.633, 6.939, 7.176], [2.694, 8.224, 9.184], [5.746, 5.693, 6.688], [6.343, 5.863, 13.138], [9.728, 3.36, 5.869], [9.507, 9.901, 10.194], [5.348, 0.068, 12.167], [7.892, 8.933, 8.225], [1.949, 3.328, 10.752], [4.562, 0.267, 6.298], [6.863, 2.815, 7.363], [7.973, 7.064, 10.874], [2.54, 4.69, 12.808], [9.226, 2.339, 14.102], [6.72, 7.338, 9.867], [1.737, 2.535, 5.964], [1.404, 1.349, 7.04], [3.181, 6.99, 6.543], [0.424, 6.567, 9.658], [0.522, 5.616, 8.372], [4.098, 9.515, 7.164], [10.133, 1.182, 13.414], [3.591, 10.854, 14.03], [2.936, 9.624, 8.316], [5.341, 8.984, 8.054], [10.031, 4.957, 5.994], [0.608, 11.025, 14.483], [1.696, 6.51, 6.142], [1.428, 4.579, 11.641], [3.388, 8.448, 10.609], [10.289, 8.335, 16.09], [3.284, 7.019, 8.178], [5.412, 4.876, 8.049], [3.907, 3.997, 13.316], [0.58, 1.599, 9.507], [1.403, 5.954, 10.784], [1.871, 3.975, 6.733], [4.337, 2.535, 12.706], [6.883, 3.196, 5.768], [9.26, 7.264, 15.489], [4.917, 7.545, 14.962], [3.531, 8.483, 6.042], [5.398, 9.028, 15.468], [0.426, 2.668, 5.008], [4.849, 1.122, 13.325], [5.512, 3.273, 8.163], [0.095, 1.511, 7.996], [8.269, 8.393, 11.801], [0.54, 8.924, 12.169], [9.362, 6.68, 10.15], [5.821, 7.362, 13.565], [6.562, 4.777, 5.639], [3.733, 3.873, 14.892], [2.707, 0.735, 10.956], [8.442, 10.245, 8.997], [9.449, 0.382, 7.898], [4.343, 6.039, 5.963], [8.344, 2.953, 5.161], [1.479, 1.787, 10.818], [5.382, 2.692, 9.638], [5.081, 4.985, 12.762], [0.892, 5.282, 6.834], [4.426, 1.811, 5.921], [4.299, 2.592, 7.344], [5.72, 2.302, 5.073], [7.395, 2.912, 24.166], [0.342, 3.93, 20.508], [2.142, 1.769, 24.586], [0.441, 9.087, 20.401], [3.895, 2.919, 24.166], [5.674, 10.56, 20.808], [9.146, 1.303, 19.286], [2.139, 7.022, 24.594], [0.392, 4.172, 22.587], [9.142, 9.462, 24.535], [9.108, 2.773, 20.731], [5.403, 6.49, 16.131], [3.956, 3.836, 20.519], [5.647, 1.769, 24.589], [3.919, 7.689, 18.896], [0.577, 7.648, 18.818], [5.797, 0.667, 17.187], [7.399, 3.904, 20.427], [2.113, 1.93, 17.074], [0.39, 6.698, 22.779], [3.89, 8.172, 24.163], [2.185, 1.344, 19.204], [9.143, 10.83, 23.057], [5.57, 6.596, 19.424], [7.414, 9.126, 20.513], [5.696, 5.304, 20.97], [2.202, 6.499, 19.142], [2.181, 8.014, 20.695], [9.14, 7.02, 24.596], [0.392, 2.915, 24.166], [5.644, 10.834, 23.06], [5.679, 2.777, 20.705], [5.642, 7.025, 24.593], [3.808, 10.488, 18.87], [10.286, 6.059, 15.015], [2.081, 5.311, 20.819], [7.395, 1.447, 22.768], [5.642, 4.211, 24.54], [9.143, 4.207, 24.549], [2.142, 10.836, 23.057], [2.139, 9.464, 24.529], [0.391, 9.424, 22.576], [7.393, 8.169, 24.166], [0.391, 1.451, 22.771], [9.142, 5.58, 23.074], [7.402, 4.17, 22.587], [5.638, 9.465, 24.535], [8.124, 10.279, 15.674], [3.893, 9.424, 22.577], [9.15, 8.077, 20.556], [7.013, 5.131, 16.517], [2.143, 10.561, 20.882], [4.058, 5.145, 18.974], [5.677, 1.29, 19.156], [2.238, 5.675, 17.171], [7.397, 9.419, 22.579], [3.891, 6.697, 22.78], [9.435, 1.611, 17.202], [3.896, 1.45, 22.773], [5.642, 5.585, 23.071], [2.144, 4.21, 24.541], [2.225, 9.298, 16.483], [9.082, 5.279, 20.867], [2.21, 2.78, 20.668], [0.39, 8.172, 24.163], [0.211, 4.956, 18.753], [3.848, 9.159, 20.441], [9.141, 1.764, 24.587], [0.403, 2.47, 19.064], [7.394, 6.696, 22.779], [2.139, 5.583, 23.07], [3.894, 4.172, 22.584], [0.423, 10.458, 18.867], [3.758, 3.937, 16.989], [8.672, 4.014, 16.189], [6.965, 9.194, 17.057], [7.124, 5.21, 18.72], [9.131, 6.564, 18.987], [3.756, 10.701, 16.222], [-0.034, 4.402, 12.234], [8.351, 6.806, 16.788], [1.722, 7.27, 15.808], [7.413, 2.432, 18.908], [9.179, 4.507, 13.837], [3.397, 7.564, 14.474], [5.591, 8.023, 20.853], [9.168, 10.554, 20.93], [8.269, 7.823, 14.399], [7.106, 7.835, 18.864], [7.165, 9.577, 13.726], [5.912, 3.542, 16.696], [7.483, 1.912, 15.999], [2.625, 9.5, 12.329], [7.582, 10.376, 18.902], [3.988, 2.513, 18.849], [5.077, 0.676, 10.07], [6.124, 1.216, 14.316], [7.107, 5.142, 14.379], [0.245, 10.382, 16.474], [7.484, 5.931, 11.96], [0.498, 1.578, 12.106], [0.178, 3.423, 17.096]]}, "notes_on_the_results": {"known_limit": "Where our DFT code holds a lanthanide's 4f shell in the core, it uses pslibrary's PAW files with an added f projector. That projector was set by agreement with VASP, so a repeat in VASP isn't wholly independent. "}, "run_times": ["melt and quench of 2 cells with the learned potential PET-MAD, 64 runs (174 atoms): 2,479 to 5,408 s each on 4 vCPUs (AMD EPYC, Intel Xeon).", "r²SCAN relaxation in our DFT code, 127 runs (174 atoms): 151 to 1,354 s each on 16 vCPUs (AMD EPYC, Intel Xeon).", "HSE06 single point in our DFT code, 4 runs (174 atoms): 646 to 1,273 s each on 16 vCPUs (AMD EPYC, Intel Xeon)."]}